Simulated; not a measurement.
{"material": "Hf0.5Zr0.5O2 with Al on 3.12% of the cation sites and P on 3.12% of the cation sites, stress-free", "wanted": "its permittivity, stiffness and piezoelectric constants", "series": ["Hf0.5Zr0.5O2 with 1 Al on cation sites and 1 X on cation sites, in a cell of 32 formula units, stress-free: the element X changes", "Fluorite oxides with 1 Al on cation sites and 1 P on cation sites, in a cell of 32 formula units, stress-free: the host changes", "Hf0.5Zr0.5O2 with 1 X on cation sites and 1 P on cation sites, in a cell of 32 formula units, stress-free: the element X changes", "Hf0.5Zr0.5O2 with n Al on cation sites and n P on cation sites, in a cell of 32 formula units, stress-free: the number n changes"], "method": "Plane-wave PAW DFT in our DFT code, at 0 K, in a neutral periodic cell of 32 formula units, Hf15Zr15AlPO64, with a smooth cutoff centred at 570 eV (510 in HSE06). Structures were searched with the learned potential PET-MAD, and relaxed on the forces of r²SCAN+rVV10. The cations are in one fixed quasi-random arrangement. The search for the tetragonal phase leans against forms in which Hf and Zr lose their eighth bond, so such a form can lie lower. The cell's edges are relaxed and its angles held, but for the monoclinic one. Values in r²SCAN, PBEsol, LDA and HSE06 are each relaxed again in that functional, on its own lattice. Gaps are between the last filled and the first empty level on four k-points that include Γ, after a search for lower electronic states. Optical permittivities and Born charges are by perturbation theory, on k-points that our DFT code refines. The ions' harmonic response, the stiffness and the Berry phases are by finite differences on the k-point (¼, ¼, ¼), and in HSE06 on those four points.", "definitions": "Permittivities are relative and at fixed strain, stiffnesses are at fixed field, and piezoelectric constants are the proper ones. All are those of one domain, with no part from moving walls, hopping defects or a change of phase. Axes 1, 2 and 3 are x, y and z, which lie along or near each cell's a, b and c. In the polar phase a is the long axis, and c points along the polarisation as counted from the fluorite structure. The tetragonal phase has a cell like the fluorite's, and its fourfold axis is that of its largest shift, which is usually a. d33f is along c, with the plane across it clamped. A mean is a third of the trace. The effective polar frequency is that at which one vibration with all the Born charges' strength would give the ions' part of the permittivity. The shifts are means along axis 3, for a field or a strain along it, and linearity is tested only there. Coordinations are Hoppe's effective ones.", "known_errors": ["Mean errors of r²SCAN+rVV10 against measurements at room temperature, with marks that were set beforehand: monoclinic and polar fluorites' static permittivity, 17% on 4 values (mark 25%); bulk yttria-stabilised zirconia's static permittivity, 21% on 4 values (mark 20%) and 44% on 1 change with doping, which misses; doped tetragonal and cubic films' static permittivity, 41% on 6 values (mark 25%), which misses; yttria-stabilised zirconia's optical permittivity, 9% on 1 value (mark 10%).", "For HfO2 and its alloys alone, the sizes were off by these amounts: static permittivity −31 to +145% (8 values).", "For ZrO2 and its alloys alone, the sizes were off by these amounts: static permittivity −11 to +27% (6 values); optical permittivity +9% (1 value).", "Laboratories differ by up to about half on these permittivities. Stiffnesses, piezoelectric constants, strained films and uncompensated vacancies weren't checked against measurements.", "Against denser k-meshes, in one or two doped cells, the semilocal permittivities, stiffnesses and e33 moved by 0.2% at most, and the shears' e by under 2%, but the one k-point splits tetragonal HfO2's two equal principal values by up to 6%.", "In 16 polar cells VASP, along our DFT code's patterns of shifts, differed on average by 2.9% in the ions' part of ε33, 3.7% in e33 and 0.6% in C33.", "In 3 doped hafnias, the standard deviation between two or three quasi-random arrangements was 0 to 2% in the monoclinic phase's mean static permittivity, 1 to 5% in the polar one's, 18 to 39% in the tetragonal one's and 7 to 43% in e33.", "In 5 doped zirconias, the standard deviation between two or three quasi-random arrangements was 0 to 1% in the monoclinic phase's mean static permittivity, 1 to 10% in the polar one's, 2 to 7% in the tetragonal one's and 3 to 32% in e33."], "doubts": ["Some of these results are doubtful; see the notes after them."], "phases": {"polar orthorhombic (Pca2₁)": {"mean_static_permittivity": {"r²SCAN+rVV10": 23.8, "r²SCAN": 25.0, "PBEsol": 24.8, "LDA": 23.2, "HSE06": 24.4}, "static_permittivity_11_22_33": {"r²SCAN+rVV10": [18.9, 25.4, 27.0], "r²SCAN": [19.4, 27.1, 28.6], "PBEsol": [20.1, 27.0, 27.3], "LDA": [19.1, 25.0, 25.6], "HSE06": [19.0, 26.0, 28.3]}, "mean_optical_permittivity": {"r²SCAN+rVV10": 4.75, "r²SCAN": 4.73, "PBEsol": 5.17, "LDA": 5.18, "HSE06": 4.42}, "e33_C_per_m2": {"r²SCAN+rVV10": -1.44, "r²SCAN": -1.49, "PBEsol": -1.33, "LDA": -1.41, "HSE06": -1.58}, "e31_C_per_m2": {"r²SCAN+rVV10": -1.67, "r²SCAN": -2.18, "PBEsol": -1.58, "LDA": -1.11, "HSE06": -2.38}, "e32_C_per_m2": {"r²SCAN+rVV10": -1.5, "r²SCAN": -1.65, "PBEsol": -1.42, "LDA": -1.33, "HSE06": -1.71}, "e15_C_per_m2": {"r²SCAN+rVV10": -0.28, "r²SCAN": -0.38, "PBEsol": -0.28, "LDA": -0.16, "HSE06": -0.42}, "e24_C_per_m2": {"r²SCAN+rVV10": 0.58, "r²SCAN": 0.48, "PBEsol": 0.61, "LDA": 0.71, "HSE06": 0.35}, "d33_pm_per_V": {"r²SCAN+rVV10": -2.0, "r²SCAN": -1.7, "PBEsol": -1.8, "LDA": -2.4, "HSE06": -2.1}, "d31_pm_per_V": {"r²SCAN+rVV10": -4.0, "r²SCAN": -7.3, "PBEsol": -3.9, "LDA": -1.5, "HSE06": -8.9}, "d32_pm_per_V": {"r²SCAN+rVV10": -2.1, "r²SCAN": -2.3, "PBEsol": -2.1, "LDA": -2.1, "HSE06": -2.4}, "d15_pm_per_V": {"r²SCAN+rVV10": -4.4, "r²SCAN": -8.0, "PBEsol": -4.6, "LDA": -2.2, "HSE06": -10.2}, "d24_pm_per_V": {"r²SCAN+rVV10": 7.5, "r²SCAN": 6.2, "PBEsol": 8.4, "LDA": 9.3, "HSE06": 4.4}, "d33f_pm_per_V": {"r²SCAN+rVV10": -3.77, "r²SCAN": -4.12, "PBEsol": -3.63, "LDA": -3.63, "HSE06": -4.48}, "C11_C22_C33_GPa": {"r²SCAN+rVV10": [322, 377, 386], "r²SCAN": [287, 366, 379], "PBEsol": [313, 359, 369], "LDA": [356, 381, 388], "HSE06": [274, 368, 379]}, "C23_C13_C12_GPa": {"r²SCAN+rVV10": [130, 106, 125], "r²SCAN": [124, 89, 108], "PBEsol": [125, 106, 122], "LDA": [136, 128, 143], "HSE06": [120, 79, 101]}, "C44_C55_C66_GPa": {"r²SCAN+rVV10": [77, 64, 100], "r²SCAN": [74, 53, 92], "PBEsol": [72, 61, 95], "LDA": [77, 72, 106], "HSE06": [75, 47, 92]}, "Hill_bulk_and_shear_moduli_GPa": {"r²SCAN+rVV10": [198, 93], "r²SCAN": [180, 86], "PBEsol": [193, 88], "LDA": [215, 96], "HSE06": [172, 84]}, "gap_eV": {"r²SCAN+rVV10": 4.35, "r²SCAN": 4.37, "PBEsol": 3.84, "LDA": 3.82, "HSE06": 5.57}, "lattice_constants_A": {"r²SCAN+rVV10": [5.276, 5.038, 5.055], "r²SCAN": [5.297, 5.051, 5.068], "PBEsol": [5.267, 5.034, 5.048], "LDA": [5.214, 4.994, 5.007], "HSE06": [5.291, 5.045, 5.064]}, "what_explains_them_in_r²SCAN+rVV10": {"volume_per_cation_site_A3": 33.59, "density_g_per_cm3": 7.922, "by_element": {"Al": {"coordination": 5.6, "bond_A": 1.961, "bader_charge_e": 2.6, "mean_born_charge_e": 3.46, "shift_against_O_pm_per_MV_per_cm": 0.76, "shift_against_O_pm_per_percent_of_strain": -1.29}, "Hf": {"coordination": 6.4, "bond_A": 2.119, "bader_charge_e": 2.73, "mean_born_charge_e": 5.22, "shift_against_O_pm_per_MV_per_cm": 0.97, "shift_against_O_pm_per_percent_of_strain": -1.18}, "Zr": {"coordination": 6.5, "bond_A": 2.135, "bader_charge_e": 2.69, "mean_born_charge_e": 5.27, "shift_against_O_pm_per_MV_per_cm": 0.98, "shift_against_O_pm_per_percent_of_strain": -0.99}, "P": {"coordination": 4.0, "bond_A": 1.555, "bader_charge_e": 3.86, "mean_born_charge_e": 4.07, "shift_against_O_pm_per_MV_per_cm": 0.04, "shift_against_O_pm_per_percent_of_strain": 0.42}, "O": {"coordination": 3.1, "bond_A": 2.083, "bader_charge_e": -1.37, "mean_born_charge_e": -2.58}}, "largest_shear_stress_that_the_held_shape_leaves_GPa": 0.6, "anions'_mean_polar_shift_A": 0.242, "effective_polar_frequency_per_cm": 298, "ions'_part_of_the_permittivity_33": {"linear": 22.2, "between fields of ±1 MV/cm": 22.3}, "with_the_ions_clamped": {"e33_C_per_m2": 0.57, "C33_GPa": 457}, "ions'_part_of_e33_C_per_m2": {"linear": -2.02, "between strains of ±0.5%": -2.02}}, "second_code": {"method": "VASP 6.6.1, in r²SCAN+rVV10 at 600 eV on a shifted 2×2×2 k-mesh, from its own forces, stresses and Berry phases at our DFT code's structure, with the ions free only along our DFT code's patterns of shifts", "ions'_part_of_the_permittivity_33": {"our DFT code": 22.22, "VASP": 21.88}, "e33_C_per_m2": {"our DFT code": -1.44, "VASP": -1.48}, "C33_GPa": {"our DFT code": 386, "VASP": 387}}}, "tetragonal (P4₂/nmc)": {"mean_static_permittivity": {"r²SCAN+rVV10": 42.3, "r²SCAN": 41.3, "PBEsol": 42.4, "LDA": 44.6, "HSE06": 39.4}, "static_permittivity's_principal_values": {"r²SCAN+rVV10": [21.1, 48.2, 57.5], "r²SCAN": [21.4, 47.2, 55.3], "PBEsol": [22.6, 50.0, 54.7], "LDA": [24.2, 46.0, 63.5], "HSE06": [21.6, 46.2, 50.4]}, "mean_optical_permittivity": {"r²SCAN+rVV10": 4.81, "r²SCAN": 4.78, "PBEsol": 5.24, "LDA": 5.27, "HSE06": 4.49}, "gap_eV": {"r²SCAN+rVV10": 4.62, "r²SCAN": 4.64, "PBEsol": 4.09, "LDA": 4.16, "HSE06": 5.83}, "lattice_constants_A": {"r²SCAN+rVV10": [5.191, 5.056, 5.055], "r²SCAN": [5.216, 5.067, 5.067], "PBEsol": [5.178, 5.051, 5.05], "LDA": [5.097, 5.009, 5.014], "HSE06": [5.198, 5.061, 5.059]}, "share_of_Hf_and_Zr_with_eight_bonds_of_those_that_vacancies_allow": {"r²SCAN+rVV10": 0.67, "r²SCAN": 0.57, "PBEsol": 0.63, "LDA": 0.93, "HSE06": 0.6}, "no_value": {"r²SCAN+rVV10": "It's unstable against some strain, so nothing that rests on its stiffness is given."}, "what_explains_them_in_r²SCAN+rVV10": {"volume_per_cation_site_A3": 33.17, "density_g_per_cm3": 8.022, "by_element": {"Al": {"coordination": 4.8, "bond_A": 1.892, "bader_charge_e": 2.59, "mean_born_charge_e": 3.3, "shift_against_O_pm_per_MV_per_cm": 1.16}, "Hf": {"coordination": 6.3, "bond_A": 2.122, "bader_charge_e": 2.74, "mean_born_charge_e": 5.27, "shift_against_O_pm_per_MV_per_cm": 2.49}, "Zr": {"coordination": 6.6, "bond_A": 2.141, "bader_charge_e": 2.7, "mean_born_charge_e": 5.36, "shift_against_O_pm_per_MV_per_cm": 1.86}, "P": {"coordination": 4.0, "bond_A": 1.562, "bader_charge_e": 3.87, "mean_born_charge_e": 4.17, "shift_against_O_pm_per_MV_per_cm": -0.84}, "O": {"coordination": 3.1, "bond_A": 2.085, "bader_charge_e": -1.37, "mean_born_charge_e": -2.61}}, "largest_shear_stress_that_the_held_shape_leaves_GPa": 1.2, "anions'_mean_tetragonal_shift_along_a_b_c_A": [0.3, 0.02, 0.07], "effective_polar_frequency_per_cm": 215, "ions'_part_of_the_permittivity_33": {"linear": 48.1, "between fields of ±1 MV/cm": 48.8}}}, "monoclinic (P2₁/c)": {"mean_static_permittivity": {"r²SCAN+rVV10": 18.5, "r²SCAN": 19.0, "PBEsol": 19.2, "LDA": 18.1, "HSE06": 18.4}, "static_permittivity's_principal_values": {"r²SCAN+rVV10": [15.4, 19.0, 21.0], "r²SCAN": [15.8, 19.6, 21.5], "PBEsol": [16.2, 19.8, 21.7], "LDA": [15.3, 18.6, 20.4], "HSE06": [15.5, 19.1, 20.7]}, "mean_optical_permittivity": {"r²SCAN+rVV10": 4.61, "r²SCAN": 4.58, "PBEsol": 5.0, "LDA": 5.01, "HSE06": 4.29}, "Hill_bulk_and_shear_moduli_GPa": {"r²SCAN+rVV10": [213, 90]}, "gap_eV": {"r²SCAN+rVV10": 4.28, "r²SCAN": 4.3, "PBEsol": 3.7, "LDA": 3.67, "HSE06": 5.46}, "lattice_constants_A": {"r²SCAN+rVV10": [5.344, 5.142, 5.115], "r²SCAN": [5.359, 5.156, 5.126], "PBEsol": [5.328, 5.135, 5.124], "LDA": [5.277, 5.091, 5.09], "HSE06": [5.349, 5.156, 5.118]}, "what_explains_them_in_r²SCAN+rVV10": {"angles_deg": [90.0, 90.0, 99.5], "volume_per_cation_site_A3": 34.65, "density_g_per_cm3": 7.679, "by_element": {"Al": {"coordination": 5.6, "bond_A": 1.95, "bader_charge_e": 2.6, "mean_born_charge_e": 3.46, "shift_against_O_pm_per_MV_per_cm": 0.78}, "Hf": {"coordination": 6.5, "bond_A": 2.117, "bader_charge_e": 2.72, "mean_born_charge_e": 5.17, "shift_against_O_pm_per_MV_per_cm": 0.58}, "Zr": {"coordination": 6.5, "bond_A": 2.131, "bader_charge_e": 2.68, "mean_born_charge_e": 5.22, "shift_against_O_pm_per_MV_per_cm": 0.56}, "P": {"coordination": 4.0, "bond_A": 1.557, "bader_charge_e": 3.86, "mean_born_charge_e": 4.14, "shift_against_O_pm_per_MV_per_cm": 0.03}, "O": {"coordination": 3.2, "bond_A": 2.082, "bader_charge_e": -1.37, "mean_born_charge_e": -2.55}}, "largest_shear_stress_that_the_held_shape_leaves_GPa": 1.2, "effective_polar_frequency_per_cm": 344, "ions'_part_of_the_permittivity_33": {"linear": 14.3, "between fields of ±1 MV/cm": 14.4}}}}, "changes": {"from": "Hf0.5Zr0.5O2, stress-free", "the polar phase's mean static permittivity": {"r²SCAN+rVV10": 0.9, "r²SCAN": 1.4, "PBEsol": 0.6, "LDA": 0.5, "HSE06": 1.7, "methods_agree_on_the_sign": "yes"}, "the polar phase's e33, in C/m²": {"r²SCAN+rVV10": 0.08, "r²SCAN": -0.12, "PBEsol": 0.11, "LDA": 0.2, "HSE06": -0.23, "methods_agree_on_the_sign": "no"}, "the polar phase's d33 with its plane clamped, in pm/V": {"r²SCAN+rVV10": 0.11, "r²SCAN": -0.64, "PBEsol": 0.19, "LDA": 0.53, "HSE06": -1.16, "methods_agree_on_the_sign": "no"}, "the tetragonal phase's mean static permittivity": {"r²SCAN+rVV10": -17.9, "r²SCAN": -36.0, "PBEsol": -21.0, "LDA": -1.6, "HSE06": -23.5, "methods_agree_on_the_sign": "yes"}, "the monoclinic phase's mean static permittivity": {"r²SCAN+rVV10": 0.0, "r²SCAN": 0.2, "PBEsol": -0.2, "LDA": -0.4, "HSE06": 0.3, "methods_agree_on_the_sign": "no"}}, "r²SCAN+rVV10_structure_of_the_polar_phase": {"cell_A": [[10.551, 0.0, 0.0], [0.0, 10.077, 0.0], [0.0, 0.0, 10.109]], "fractional_positions": {"Al": "0.9626 0.0085 0.9871", "Hf": "0.9799 0.9859 0.4982; 0.0141 0.7613 0.2511; 0.9915 0.4833 0.4974; 0.0157 0.2482 0.7331; 0.7331 0.7550 0.4982; 0.7340 0.2626 0.5053; 0.5108 0.7507 0.7463; 0.5157 0.7494 0.2506; 0.4774 0.4885 0.0025; 0.4867 0.4842 0.5067; 0.5107 0.2566 0.7435; 0.2693 0.9864 0.2513; 0.2358 0.7596 0.0076; 0.2314 0.7518 0.5025; 0.2273 0.2453 0.9980", "Zr": "0.0230 0.7780 0.7587; 0.9889 0.4935 0.0047; 0.0134 0.2468 0.2390; 0.7613 0.9928 0.7468; 0.7681 0.9975 0.2451; 0.7430 0.7634 0.0078; 0.7639 0.4895 0.2498; 0.7251 0.2602 0.9909; 0.4881 0.9880 0.9997; 0.4863 0.9854 0.5007; 0.5168 0.2559 0.2522; 0.2666 0.9916 0.7562; 0.2552 0.4936 0.7488; 0.2650 0.4877 0.2519; 0.2375 0.2497 0.4963", "P": "0.8019 0.5493 0.7722", "O": "0.8635 0.8700 0.8751; 0.8849 0.8477 0.6224; 0.8609 0.8564 0.3715; 0.8998 0.8682 0.1180; 0.9235 0.6150 0.8351; 0.8161 0.5766 0.6218; 0.9233 0.6006 0.3462; 0.8260 0.5997 0.0848; 0.8172 0.4127 0.8410; 0.8963 0.3400 0.6050; 0.8636 0.3551 0.3640; 0.8845 0.3535 0.1057; 0.9243 0.1069 0.8322; 0.8203 0.0886 0.5743; 0.9343 0.0889 0.3262; 0.8180 0.0937 0.0684; 0.6129 0.8755 0.8742; 0.6370 0.8843 0.6253; 0.6153 0.8829 0.3776; 0.6412 0.8879 0.1274; 0.6913 0.6339 0.8249; 0.5718 0.6538 0.5730; 0.6804 0.6514 0.3295; 0.5730 0.6528 0.0739; 0.5805 0.3655 0.8902; 0.6250 0.3843 0.6246; 0.6159 0.3915 0.3770; 0.6348 0.3920 0.1263; 0.6765 0.1520 0.8224; 0.5735 0.1468 0.5748; 0.6845 0.1568 0.3277; 0.5736 0.1506 0.0793; 0.3618 0.8518 0.8767; 0.3855 0.8506 0.6281; 0.3627 0.8483 0.3762; 0.3947 0.8553 0.1259; 0.4308 0.5895 0.8244; 0.3226 0.5910 0.5766; 0.4325 0.5858 0.3243; 0.3180 0.5933 0.0801; 0.3388 0.3646 0.8786; 0.3796 0.3525 0.6267; 0.3669 0.3533 0.3770; 0.3839 0.3502 0.1255; 0.4314 0.0889 0.8254; 0.3211 0.0856 0.5734; 0.4352 0.0863 0.3239; 0.3188 0.0856 0.0711; 0.1075 0.9066 0.8931; 0.1364 0.8899 0.6316; 0.1124 0.8880 0.3834; 0.1519 0.8720 0.1447; 0.1730 0.6581 0.8361; 0.0709 0.6474 0.5884; 0.1761 0.6480 0.3346; 0.0712 0.6497 0.0852; 0.0863 0.3887 0.8647; 0.1388 0.3861 0.6181; 0.1120 0.3855 0.3698; 0.1349 0.3851 0.1185; 0.1829 0.1610 0.8150; 0.0749 0.1444 0.5694; 0.1840 0.1544 0.3154; 0.0638 0.1386 0.0668"}}, "notes_on_the_results": {"doubts": ["The polar phase's softest strain has a modulus of 61 GPa in r²SCAN+rVV10, 47 GPa in r²SCAN, 59 GPa in PBEsol, 70 GPa in LDA and 41 GPa in HSE06, so the constants d that involve it are uncertain.", "In r²SCAN+rVV10, r²SCAN, PBEsol and HSE06 the tetragonal cell has distorted with the cell's own period, and only 57 to 67% of the Hf and Zr that could have eight bonds keep them. That can halve its permittivity. The other methods are in a less distorted form.", "In r²SCAN+rVV10 the tetragonal cell would deform if it were wholly free, so its permittivity is only that of a held cell. The other methods weren't tested for that."]}, "run_times": ["one phase's search with PET-MAD, and its r²SCAN+rVV10 relaxations in our DFT code, 6 runs (96 atoms): 192 to 1,067 s each on 8 vCPUs (AMD EPYC, Intel Xeon).", "r²SCAN+rVV10 relaxations and responses to fields and strains, for 3 phases, in our DFT code (96 atoms): 3,888 s on 16 vCPUs (AMD EPYC).", "the phases relaxed again in r²SCAN, in our DFT code, with steps from PET-MAD (96 atoms): 201 s on 8 vCPUs (AMD EPYC).", "r²SCAN relaxations and responses to fields and strains, for 3 phases, in our DFT code (96 atoms): 2,605 s on 16 vCPUs (Intel Xeon).", "the phases relaxed again in PBEsol, in our DFT code, with steps from PET-MAD (96 atoms): 264 s on 8 vCPUs (Intel Xeon).", "PBEsol relaxations and responses to fields and strains, for 3 phases, in our DFT code (96 atoms): 1,760 s on 16 vCPUs (AMD EPYC).", "the phases relaxed again in LDA, in our DFT code, with steps from PET-MAD (96 atoms): 165 s on 8 vCPUs (AMD EPYC).", "LDA relaxations and responses to fields and strains, for 3 phases, in our DFT code (96 atoms): 3,379 s on 16 vCPUs (Intel Xeon).", "HSE06 relaxations and responses to fields and strains, for 3 phases, in our DFT code (96 atoms): 469 s on one H100."]}